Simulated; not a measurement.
{"formula": "Ca2Zn2As3", "space_group": "C2/m", "property": "band gap under pressure", "method": {"name": "r²SCAN, from cells of slightly less and more volume with the shape and atoms relaxed, at 0 K", "program": "dft", "known_error": "In our tests of r²SCAN on nine mostly stiff crystals without moments, the gap's dE/d ln V was on average 1.0 eV from the measured one and its dE/dP 7 meV per GPa, though a soft crystal's error per GPa can be many times that."}, "caution": "Some of these results are doubtful; see the notes after them.", "structure": {"cell": {"a": 15.58, "b": 4.171, "c": 11.551, "beta": 125.96}, "sites": [["Ca", "4i", 0.1076, 0, 0.4535], ["Ca", "4i", 0.234, 0, 0.8345], ["Zn", "4i", 0.0888, 0, 0.1552], ["Zn", "4i", 0.4579, 0, 0.1871], ["As", "4i", 0.1176, 0, 0.9643], ["As", "4i", 0.3443, 0, 0.6934], ["As", "4i", 0.4187, 0, 0.3747]], "relaxed_in": "r²SCAN", "starting_structure": "a calculated one, made by putting other elements into a structure from the Materials Project or the Crystallography Open Database and relaxing it with the learned potential PET-OMat"}, "values": {"gap_slope_with_pressure_meV_per_GPa": 12.6, "gap_slope_with_log_volume_eV": -0.75, "least_direct_gap_slope_with_log_volume_eV": -0.44, "hydrostatic_bulk_modulus_GPa": 59.6}, "ground_state": {"method": "r²SCAN", "program": "dft", "energy_above_hull_meV_per_atom": 8, "band_gap_eV": 0.49, "magnetic_order": "none"}, "notes_on_the_results": {"notes": ["With 2% less and more volume (steps of 0.02 in ln V), and the shape and atoms relaxed, the pressure changes by +1.24 and −1.14 GPa, which is a bulk modulus of 59.6 GPa. Each 1% of volume changes a by 0.36%, b by 0.29% and c by 0.30%, and the angles too.", "The r²SCAN gap changes by +14 meV when squeezed and by −16 meV when stretched, so dE/d ln V is −0.75 eV and dE/dP is 12.6 meV per GPa.", "The least direct gap changes by +7 meV when squeezed and by −10 meV when stretched, so its dE/d ln V is −0.44 eV and its dE/dP is 7.4 meV per GPa.", "A slope of under 1 eV in the volume is within the method's error, so even its sign is unsure.", "The remaining notes are on the crystal's structure and ground state.", "In r²SCAN, a gap as narrow as this crystal's is often half the real one, or less."]}, "run_times": {"this_property": ["r²SCAN relaxation in a fixed cell, 7 runs (14 atoms, 135 k-points): from 15 s (3 steps) to 23 s (4 steps) on 16 vCPUs (AMD EPYC), summing to 2.3 min.", "r²SCAN single point with band energies, 3 runs (14 atoms, bands at 64 k-points): from 11 s to 13 s (both of those: 80 k-points) on 16 vCPUs (AMD EPYC), summing to 36 s.", "Together these used 46 vCPU-minutes."]}}